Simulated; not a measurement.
{"step": "RhCl(CO)2* → RhCl(CO)* + CO*", "covered_by": "CO*, 8 in the cell, or 7.5 a nm²", "face": "Rh(211)", "about": "Part of a network of reactions for the thermal atomic layer deposition of Rh on itself. The slab was cut from the crystal at rev-vdW-DF2's lattice (a = 3.811 Å), and is 8.4 Å thick, with its lowest 50% of atoms held. It has (111) terraces three atoms wide, between (100) steps. In rev-vdW-DF2's tests of this slab with Cl, CO and an adatom, a finer k-mesh than the energies' moved an energy of adsorption by up to 0.02 eV (1.3%), a wider cell (where the site was the same) by 0.006 eV (0.4%), and more held layers by 0.03 eV (1.7%), where the percentages are of those energies' mean size. The clean slab has no moment in rev-vdW-DF2, but r²SCAN+rVV10 has a magnetic state that is 2 meV an atom lower, which isn't used.", "method": "Plane-wave PAW DFT in our DFT code. rev-vdW-DF2 made the structures and vibrations, from starts that learned potentials proposed, and r²SCAN+rVV10, optB88-vdW and RPBE are single points on those structures. optB88-vdW is close kin to rev-vdW-DF2, so their agreement shows little. RPBE has no dispersion, so it binds large fragments too weakly, to the slab and to each other. A star marks what is adsorbed. Energies are electronic, with no zero-point energy unless they say so. PET-MAD ran with D3 dispersion. The slab is Rh72, with its lowest 36 atoms held, in a cell of 1.07 nm² by 25 Å, with a dipole correction. Its k-mesh is 2×2 shifted for structures and 3×3 for energies, which are extrapolated from a Gaussian smearing of 0.2 eV. Each energy had a search for lower electronic states. rev-vdW-DF2's also tested for a magnet, and the other methods have spin only where it found one. In a bond or a structure the slab's atoms are marked (s) and the layer's (l), and z is from the slab's highest atom under the layer alone. Atoms count as bonded within 1.22 times the sum of their covalent radii plus 0.1 Å, and hollows of different stacking aren't told apart. Wavenumbers are with the slab held still, so by the reduced mass the stretch of a bond to one of its atoms is too low, by up to about half where that atom is much the lighter. The layer is held still too, so the stretch of a heavy atom's bond to one of its light atoms can be several times too low. The layer's copies are spectators, and whatever the equation names is added to them. Every structure has that same count, which stay whole on the slab but are arranged anew, and its energy is taken against the layer alone, as its own search arranged it, which needn't be the lowest way. What is added can squeeze the spectators into the rest of a small cell, which can cost more than on a wide face at this coverage. Only a metal atom that is added, bare or in a complex, may bond to spectators, and not if one of its ligands is their like. Any other bond to one counts as another species, and so as another step. Whether such a layer would form, or last at a process's temperature, isn't tested here. Each reactant and product is at its lowest found, in a cell of its own with the whole layer. But RhCl(CO)2* was sought by landing the free molecule, so a lower form may lie behind a barrier. A path may pass through such a form, and the values still count from the given one.", "the_layer_alone_in_rev-vdW-DF2": {"copies_by_their_bonds": {"C to 2 Rh": 6, "C to 1 Rh": 2}}, "search": "The learned potential PET-MAD began 18 scans and 40 guesses with the bonds half made, tried tops in 96 further arrangements of the spectators, and refined the lowest. DFT tried 3 of its lowest paths, and a lower one may exist. Moves between sites, of the spectators too, are taken to be faster than the step.", "known_errors": ["Against 15 barriers of small molecules on Ru, Rh, Ir and NiAl, derived from measurements (three are those of functionals that match molecular beams, one of them RPBE), the mean absolute error was 0.41 eV (46% of the mean size) in rev-vdW-DF2, 0.50 (55%) in r²SCAN+rVV10, 0.35 (39%) in optB88-vdW and 0.16 (18%) in RPBE. On average rev-vdW-DF2 put the 7 from the gas 0.56 eV (77%) too low, the 5 splittings on the surface 0.29 eV (31%) too low and the 3 recombinations 0.28 eV (22%) too high. In rev-vdW-DF2, 29 differences between them of over 0.2 eV (0.87 on average) were 58% off, and 86% had the right sign. So rev-vdW-DF2 missed our pass mark (0.2 eV and 25%, with differences under 50% off and 85% right in sign). RPBE met it. Trends between faces are barely tested. No measured case had a halogen, a precursor or a large ligand, or was on Mo or a silicide.", "In all 26 whole reactions that were checked against tabulated enthalpies (of metal halides, carbonyls and RuO₄), all four methods put the way from the gaseous precursor to the film too far uphill, by a mean 1.6 to 1.9 eV a molecule (47% to 57% of the mean size). Their spread doesn't show this error, and how it's shared among the steps is unknown.", "That check is of clean faces. Among spectators only two values were checked, water's binding among O on Ru and CO's barrier to burning among O on Rh (with 0.44 of a layer, against the measured 0.5), and the mean absolute error was 0.18 eV (20% of the mean size) in rev-vdW-DF2, 0.33 (37%) in r²SCAN+rVV10, 0.18 (21%) in optB88-vdW and 0.27 (30%) in RPBE. These are too few for a pass.", "A lower arrangement may exist. A fragment that is no step's reactant has seldom had such a start.", "Of 161 random states and tops on covered faces, a search twice as long from another seed found one lower by over 0.1 eV for 29 (18%), by 1.12 eV at most, and only a higher one for 25. It found one for 1 of the 2 that had none.", "In 14 random cases with no spin in the narrower cells, VASP's r²SCAN+rVV10 gave the saddles' heights over their two ends within 0.008 eV of this program's on average (1.0% of their mean size), and 0.04 eV at worst."], "outcome": "The top is a saddle that was converged on DFT's forces, with a negative curvature along its mode. DFT relaxations from its two sides gave the structures before and after it. Those could stop at 0.05 eV/Å, so either may be a shelf and no true minimum. The saddle's mode hardly changes the reacting Rh–C distance, so it's mainly another motion, such as a turn, a slide or an approach to the slab.", "top_above_the_reactants_eV": {"covered": {"rev-vdW-DF2": 0.08, "r²SCAN+rVV10": 0.05, "optB88-vdW": 0.09, "RPBE": 0.17, "range": "0.12 eV, of values near zero (0.04 eV without RPBE)"}, "clean": {"rev-vdW-DF2": 0.04, "r²SCAN+rVV10": 0.05, "optB88-vdW": 0.01, "RPBE": 0.01}}, "top_above_the_free_molecule_eV": {"covered": {"rev-vdW-DF2": -3.42, "r²SCAN+rVV10": -3.94, "optB88-vdW": -3.22, "RPBE": -0.67, "range": "3.27 eV, 116% of their mean size (0.72 eV without RPBE)", "signs": "agree"}, "clean": {"rev-vdW-DF2": -4.34, "r²SCAN+rVV10": -4.88, "optB88-vdW": -4.27, "RPBE": -2.62}}, "rise_of_the_top_from_the_clean_face_eV": {"rev-vdW-DF2": 0.93, "r²SCAN+rVV10": 0.93, "optB88-vdW": 1.06, "RPBE": 1.95, "range": "1.02 eV, 84% of their mean size (0.13 eV without RPBE)", "signs": "agree"}, "rates": {"about": "By transition-state theory, at kT/h over the highest in free energy of the top and the two sides, with no tunnelling, diffusion or count of equivalent paths. Where two fragments meet, a constant is per site, and is to be multiplied by both coverages. The adsorbate's atoms vibrate harmonically on a rigid slab, with imaginary modes and those under 50 cm⁻¹ raised to that, which understates the entropy of what is loosely bound. They leave out the layer's own vibrations and the entropy of its arrangements. The products apart have no energy here, so no rise to them is counted.", "°C": [200, 300, 400], "forward": {"rev-vdW-DF2_zero_point_change_to_the_top_eV": 0.0, "rev-vdW-DF2_prefactor_over_the_top_at_300_°C_per_s": "1.5e+12", "log10_rate_constant_per_s": {"rev-vdW-DF2": [11.3, 11.5, 11.6], "r²SCAN+rVV10": [11.6, 11.7, 11.8], "optB88-vdW": [11.1, 11.3, 11.5], "RPBE": [10.4, 10.7, 10.9], "range": [1.2, 1.0, 0.9], "range_without_RPBE": [0.5, 0.4, 0.3]}}, "from_the_gas": {"about": "Of an ideal gas that is trapped at every collision, and then either leaves or takes this step, on 15 sites a nm². It assumes a free way to where the path begins, which may be a ready hole in the layer, so the real chance may be orders of magnitude lower.", "collisions_per_site_and_s_at_10_Pa": [5800.0, 5300.0, 4900.0], "log10_chance_per_collision_if_the_way_in_is_free": {"rev-vdW-DF2": [0.0, 0.0, 0.0], "r²SCAN+rVV10": [0.0, 0.0, 0.0], "optB88-vdW": [0.0, 0.0, 0.0], "RPBE": [-0.2, -0.9, -1.6], "range": [0.2, 0.9, 1.6], "range_without_RPBE": [0.0, 0.0, 0.0]}}}, "in_rev-vdW-DF2": {"apart": {"RhCl(CO)2*": "Rh to 5 Rh; C to 2 Rh; Cl to 1 Rh"}, "along_the_path": {"before": {"eV_against_the_top_on_the_structures_mesh": -0.08, "parting_Rh1–C4_Å": 2.32, "bonded": "Rh to 5 Rh; C to 2 Rh; Cl to 1 Rh"}, "top": {"eV_against_the_top_on_the_structures_mesh": 0.0, "parting_Rh1–C4_Å": 2.86, "bonded": "Rh to 5 Rh; C to 2 Rh; Cl to 1 Rh"}, "after": {"eV_against_the_top_on_the_structures_mesh": -0.01, "parting_Rh1–C4_Å": 2.96, "bonded": "Rh to 5 Rh; C to 2 Rh; Cl to 1 Rh"}}, "at_the_top": {"bonds_to_the_slab_Å": {"Rh1–Rh(s)": [2.6, 2.63, 2.69, 2.71, 2.77], "C4–Rh(s)": [2.02, 2.04], "Cl6–Rh(s)": [2.37]}, "own_bonds_Å": {"Rh1–C2": 1.88, "C2–O3": 1.15, "C4–O5": 1.17, "Rh1–Cl6": 2.42}, "bader_charge_e": -0.24, "bader_charges_e": {"Rh1": 0.32, "C2": 1.01, "O3": -1.05, "C4": 0.85, "O5": -1.03, "Cl6": -0.33}, "work_function_eV": {"the_layer_alone": 6.65, "with_it": 6.88}, "wavenumbers_cm-1": "51 76 81 96 112 137 152 221 225 229 350 364 380 411 426 449 1869 2026", "to_the_nearest_spectators_Å": ["C4–C(l) 2.76", "C2–O(l) 3.05", "C4–C(l) 3.20"], "structure_Å": "Rh1 0.00 0.00 0.73; C2 -0.58 0.88 2.29; O3 -0.89 1.37 3.28; C4 -1.77 -2.11 1.49; O5 -1.98 -2.47 2.58; Cl6 2.30 -0.31 1.39; Rh(s) -1.17 0.80 -1.56; Rh(s) 0.88 -0.89 -1.58; Rh(s) 1.21 1.66 -0.87; Rh(s) -0.44 -2.58 0.03; Rh(s) -2.55 -0.87 0.09; Rh(s) 3.28 -0.09 -0.76; C(l) -3.85 -0.29 1.52; O(l) -2.67 2.94 1.46; C(l) -2.51 -5.05 0.48"}}, "doubts": ["The barrier to getting through the layer from the gas has no estimate here, and may be what limits this step.", "Some of these results are doubtful; see the notes after them."], "notes_on_the_results": {"doubts": ["In rev-vdW-DF2 2 of 5 starts of RhCl(CO)2* on the clean face didn't stay as they were. The lowest of those became Rh(CO)2* + Cl*, 0.30 eV below the given state, which may be short-lived.", "On PET-MAD 28 of 112 starts of RhCl(CO)2* on the clean face broke up, so it may split as it lands. Its state is only the lowest that stayed whole.", "On a rigid slab the saddle has no imaginary mode, so its lowest one is left out of the rates."]}, "run_times": ["a search for a fragment's layers with the learned potential PET-MAD (116 atoms): 4,606 s on 16 vCPUs (AMD EPYC).", "anneals by molecular dynamics, and relaxations with a learned potential, and not DFT (88 atoms): 106 s on one shared H100.", "relaxations with a learned potential, and not DFT (88 atoms): 1 s on one shared H100.", "rev-vdW-DF2 relaxation of a slab in our DFT code, 4 runs (88 atoms): 237 to 259 s each on 16 vCPUs (AMD EPYC).", "rev-vdW-DF2 single point on a slab in our DFT code, with a search for lower electronic states, 3 runs (88 to 94 atoms): 57 to 557 s each on 16 vCPUs (AMD EPYC, Intel Xeon).", "a search for a fragment's poses with the learned potential PET-MAD (78 atoms): 1,270 s on 16 vCPUs (AMD EPYC).", "a search for a step's saddles with the learned potential PET-MAD, 2 runs (78 to 94 atoms): 1,252 to 1,525 s each on 16 vCPUs (AMD EPYC, Intel Xeon).", "a search for a fragment's poses among spectators with the learned potential PET-MAD (94 atoms): 680 s on 16 vCPUs (AMD EPYC).", "rev-vdW-DF2 search for a saddle and its ends in our DFT code, with the learned potential PET-MAD choosing the steps (94 atoms): 1,005 s on 16 vCPUs (AMD EPYC).", "r²SCAN+rVV10 single point on a slab in our DFT code, with a search for lower electronic states, 2 runs (88 to 94 atoms): 160 to 312 s each on 16 vCPUs (AMD EPYC).", "optB88-vdW single point on a slab in our DFT code, with a search for lower electronic states, 2 runs (88 to 94 atoms): 61 to 65 s each on 16 vCPUs (AMD EPYC).", "RPBE single point on a slab in our DFT code, with a search for lower electronic states, 2 runs (88 to 94 atoms): 42 to 47 s each on 16 vCPUs (AMD EPYC).", "rev-vdW-DF2 force constants of an adsorbate by finite differences in our DFT code (94 atoms): 1,209 s on 16 vCPUs (AMD EPYC)."]}